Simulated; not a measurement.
{"formula": "Na3OCl", "space_group": "Pm-3m", "property": "spin–orbit splittings at the band edges", "method": {"name": "r²SCAN with spin–orbit coupling", "program": "dft", "known_error": "In our tests on 11 semiconductors with no atom heavier than tellurium, r²SCAN's split-off energies were typically 5% under the measured ones (in Carrier and Wei, arXiv:cond-mat/0403409), while its gaps are usually too narrow, and its spin splittings have had only one test against measurement (Sakano et al., arXiv:1205.3005)."}, "notes": ["The bands, and so the gap, were made self-consistent with spin–orbit coupling, with no atom moved.", "The crystal has an inversion, which with time reversal keeps every level twofold, so no band's spins are split.", "The remaining notes are on the crystal's structure and ground state.", "The gap in r²SCAN is typically 20 to 30% too narrow, by our tests."], "structure": {"cell": {"a": 4.466}, "sites": [["Na", "3c", 0, 0.5, 0.5], ["O", "1b", 0.5, 0.5, 0.5], ["Cl", "1a", 0, 0, 0]], "relaxed_in": "r²SCAN", "starting_structure": "a measured one from the Crystallography Open Database"}, "values": {"r²SCAN_gap_without_the_coupling_eV": 2.74, "r²SCAN_gap_with_the_coupling_eV": 2.73, "valence_top_at": "Γ", "conduction_bottom_at": "Γ", "valence_split_off_energy_eV": 0.03, "valence_spin_splitting_meV": 0, "valence_spin_splitting_coefficient_α_eV_Å": 0, "conduction_spin_splitting_meV": 0, "conduction_spin_splitting_coefficient_α_eV_Å": 0}, "ground_state": {"method": "r²SCAN", "program": "dft", "energy_above_hull_meV_per_atom": 7, "magnetic_order": "none"}, "notes_on_the_results": {"notes": ["Without the coupling, the valence edge at Γ is a threefold level. With it, the edge there is fourfold, counting spins, and a twofold level lies 30 meV lower, which is the split-off energy.", "Without the coupling, the conduction edge isn't a threefold level that lies clear of the other bands, so it gets no split-off energy."]}, "run_times": {"this_property": ["r²SCAN+SOC single point with band energies (5 atoms, 5×5×5 k-mesh, with a search for the band edges over many further k-points): 5 s on 16 vCPUs (AMD EPYC)."]}}